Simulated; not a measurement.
{"formula": "CsTlPb2Br6", "space_group": "R3", "property": "refractive index and optical absorption", "method": {"name": "r²SCAN+rVV10 by independent particles, moved to HSE06's gap, without excitons, local fields, phonons or spin–orbit coupling", "program": "dft", "known_error": "In our tests on 54 crystals with direct gaps over 1.2 eV, it missed the refractive index measured below the gap by 3% on average, while Abbe numbers were about a quarter too high, and absorption near the edge was often only half the measured."}, "notes": ["The onsets share the error of HSE06's gap. In our tests on 56 compounds of Tl, Pb or Bi, HSE06 without spin–orbit coupling missed the measured gap by 0.5 eV on average, and was usually too wide.", "If this is a halide perovskite, its gap with the coupling is far too narrow: in our tests by 0.5 eV with germanium, and in static cubic cells by 1.1 to 2.1 with tin and 1.5 with lead.", "Coordinates of k are in the reciprocal axes of the conventional cell.", "The remaining notes are on the crystal's structure and ground state.", "Without spin–orbit coupling, the gap in r²SCAN+rVV10 of a halide of Tl or Pb is typically about 10% too narrow.", "With spin–orbit coupling a gap in r²SCAN+rVV10 is usually too narrow, so it needn't be nearer the real one than the gap without."], "caution": "Some of these results are doubtful; see the notes after them.", "structure": {"cell": {"a": 8.263, "c": 19.63}, "sites": [["Cs", "3a", 0, 0, 0], ["Tl", "3a", 0, 0, 0.473], ["Pb", "3a", 0, 0, 0.2529], ["Pb", "3a", 0, 0, 0.7581], ["Br", "9b", 0.0112, 0.4043, 0.5113], ["Br", "9b", 0.0186, 0.5805, 0.0143]], "relaxed_in": "r²SCAN+rVV10", "starting_structure": "a calculated one from the Alexandria database"}, "values": {"refractive_index_at_long_wavelengths": 2.1, "electronic_permittivity": 4.4, "refractive_index_at_589_nm": 2.23, "refractive_index_at_589_nm_by_polarisation": {"across c": 2.25, "along c": 2.2}, "birefringence_at_long_wavelengths": 0.042, "birefringence_at_589_nm": 0.048, "abbe_number": 9.9, "onset_of_direct_absorption_at_1_per_μm_eV": 2.96, "onset_above_band_gap_eV": 0.03, "onset_of_direct_absorption_at_10_per_μm_eV": 3.5, "direct_absorption_at_589_nm_per_μm": 0, "efficiency_of_an_ideal_solar_cell_0.5_μm_thick_by_direct_absorption_percent": 4.8}, "ground_state": {"method": "r²SCAN+rVV10", "program": "dft", "energy_above_hull_meV_per_atom": 51, "magnetic_order": "none"}, "notes_on_the_results": {"notes": ["Every transition is moved up by 0.31 eV, which makes the least direct gap 2.96 eV, as in HSE06. The band gap in HSE06 is 2.93 eV, and without phonons nothing is absorbed between the two.", "The transition across r²SCAN+rVV10's least direct gap, at a point near k = (0.03, 0, 0.07), is allowed: its Kane energy 2|p|²/m is 2.43 eV, as a mean over polarisations (1.5 across c and 4.3 along c). Another strong transition lies only 0.07 eV higher, and isn't counted.", "The polarisations' onsets lie close together: their spread, from where one reaches 1 per μm to where all do, is 0.02 eV.", "Up to 10 eV, the mean ε₂, smoothed by 0.1 eV, has peaks of 6.4 at 5.2 eV, 5.4 at 6.1 eV and 3.3 at 8.4 eV.", "Sunlight (AM1.5G) offers 2.3 mA/cm² above the band gap of 2.93 eV, of which a film 500 nm thick on a mirror, with no reflection at its front, absorbs 2.0. With only the radiative loss of a perfect absorber with that gap, a film's efficiency would be 4.8%.", "Spin–orbit coupling, which is left out, narrows the least direct gap by 1.19 eV, and may move the onsets by as much. The absorption at 589 nm could then be much stronger. The Abbe number would be lower, with the edge so near to blue light. A solar cell's efficiency could be far from this one."]}, "run_times": {"this_property": ["HSE06 single point with band energies (10 atoms, 3×3×3 k-mesh, bands at 3 k-points): 32 s on 16 vCPUs (Intel Xeon).", "r²SCAN+rVV10 single point with independent-particle optics (10 atoms, 50 k-points, 112 bands, k·p interpolation between the k-points): 42 s on 4 vCPUs (Intel Xeon).", "r²SCAN+rVV10 single point with independent-particle optics (10 atoms, 50 k-points, 1 k-point for the optics, 26 empty bands): 40 s on 4 vCPUs (Intel Xeon).", "Together these used 14 vCPU-minutes."]}}